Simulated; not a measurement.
{"formula": "Pb5CdBr12", "space_group": "C2/m", "property": "relaxed structure and formation energy", "method": {"name": "r²SCAN+rVV10", "program": "dft", "known_error": "On layered crystals in our tests, it missed measured formation enthalpies by 0.08 eV per atom and volumes by 1.9% on average. Its competing phases and elements may have used any of our builds. Put on one zero, their energies agreed within 0.13 meV per atom in nine of ten, but about one magnetic run in fifty ended in another state."}, "notes": ["A learned potential took the relaxation's first steps, and DFT finished it. No distortion of lower symmetry was looked for, except any that an order of spins or orbitals brings, so the crystal may be unstable against one.", "The values with spin–orbit coupling rest on a further run, with no atom moved. All the others leave it out. In our tests on four compounds of Pb, formation energies lay 0.12 eV per atom below measured enthalpies on average without the coupling, and 0.03 below with it.", "The hull is built from a list of measured and predicted phases of these elements, in the same method. Most of those were relaxed by a learned potential and then loosely by DFT, which in a few left the potential's cell as it was.", "Without spin–orbit coupling, which lowers free atoms of Tl, Pb, Bi and Po, the cohesive energy is too high.", "A label such as Pb1 counts that element's sites, in the structure's order.", "The formation energy is relative to fcc Pb, hcp Cd and solid Br₂.", "Our list of phases has no other structure of this formula, so none was compared.", "Without spin–orbit coupling, the gap in r²SCAN+rVV10 of a halide of Tl or Pb is typically about 10% too narrow.", "With spin–orbit coupling a gap in r²SCAN+rVV10 is usually too narrow, so it needn't be nearer the real one than the gap without."], "caution": "Some of these results are doubtful; see the notes after them.", "values": {"formation_energy_eV_per_atom": -1.015, "energy_above_hull_meV_per_atom": 39, "cohesive_energy_eV_per_atom": 2.94, "band_gap_eV": 3.04, "density_g_per_cm3": 5.71, "volume_Å3_per_atom": 34.02, "magnetic_order": "none", "formation_energy_with_spin_orbit_eV_per_atom": -0.936, "band_gap_with_spin_orbit_eV": 2.48, "dimensions_of_bonding": 2, "is_polar": false, "nearest_neighbours_Å": {"Cd–Br": 2.8, "Pb–Br": 3.02}, "neighbours": {"Pb1, Pb2 and Pb3": "6 Br at 3.02 to 3.05 Å [PbBr₆ octahedron, angles 80 to 96°]", "Cd": "6 Br at 2.80 Å [CdBr₆ octahedron]", "Br1 and Br3": "1 Cd at 2.80 Å and 2 Pb at 3.05 Å", "Br2 and Br4": "3 Pb at 3.02 to 3.04 Å"}, "lowest_mixture_of_other_formulas": [{"formula": "PbBr2", "space_group": "Pnma", "share_of_atoms": 0.833, "formation_energy_eV_per_atom": -1.055, "structure_is_from": "the Materials Project"}, {"formula": "CdBr2", "space_group": "P6_3mc", "share_of_atoms": 0.167, "formation_energy_eV_per_atom": -1.048, "structure_is_from": "the Materials Project"}], "energy_above_that_mixture_meV_per_atom": 39}, "structure": {"cell": {"a": 7.514, "b": 13.013, "c": 12.772, "beta": 101.31}, "sites": [["Pb", "2a", 0, 0, 0], ["Pb", "4g", 0, 0.3325, 0], ["Pb", "4h", 0, 0.1667, 0.5], ["Cd", "2d", 0, 0.5, 0.5], ["Br", "4i", 0.2341, 0, 0.6261], ["Br", "4i", 0.3791, 0, 0.1339], ["Br", "8j", 0.1962, 0.3459, 0.6263], ["Br", "8j", 0.1214, 0.1661, 0.8621]], "relaxed_in": "r²SCAN+rVV10", "before_relaxation": {"source": "a calculated one from the Alexandria database", "space_group": "C2/m", "cell": {"a": 7.615, "b": 13.259, "c": 13.929, "beta": 90.03}, "sites": [["Pb", "2a", 0, 0, 0], ["Pb", "4g", 0, 0.3334, 0], ["Pb", "4h", 0, 0.1667, 0.5], ["Cd", "2d", 0, 0.5, 0.5], ["Br", "4i", 0.1905, 0, 0.6141], ["Br", "4i", 0.334, 0, 0.1226], ["Br", "8j", 0.1539, 0.3454, 0.6142], ["Br", "8j", 0.1659, 0.1668, 0.877]]}}, "notes_on_the_results": {"notes": ["Through their 6 Br, Pb1 and Pb2 each share edges with 6 Pb. Through its 6 Br, Pb3 shares edges with 3 Pb and 3 Cd. Through its 6 Br, Cd shares edges with 6 Pb.", "The strongest bonds, judged by their lengths, form layers, and the shortest contact between those is Br–Br at 3.79 Å.", "No moments survive from a start with parallel spins.", "Whether the band gap is direct is left open, since the calculated cell is nearly 3 copies of a smaller one, whose bands it folds together."]}, "run_times": {"relaxation_and_ground_state": ["The learned potential PET-MAD, first guess at the structure, which DFT may not use (18 atoms): 10 s on 4 vCPUs (AMD EPYC).", "r²SCAN+rVV10 single point (18 atoms, 18 k-points, spin-polarised): 14 s on 16 vCPUs (Intel Xeon).", "r²SCAN+rVV10 single point (18 atoms, 12 k-points): 18 s on 4 vCPUs (Intel Xeon).", "r²SCAN+rVV10 relaxation, 3 runs (18 atoms): from 11 s (18 k-points, 2 steps) to 17 s (63 k-points, 2 steps) on 16 vCPUs (Intel Xeon), summing to 45 s.", "r²SCAN+rVV10 single point with band energies, 2 runs (18 atoms, 18 k-points): 13 s (bands at 17 k-points) and 22 s (bands at 52 k-points) on 16 vCPUs (Intel Xeon).", "r²SCAN+rVV10+SOC single point with band energies, 2 runs (18 atoms, 12 k-points): 33 s (bands at 10 k-points) and 41 s (with a search for the band edges over many further k-points) on 16 vCPUs (Intel Xeon).", "Together these used 47 vCPU-minutes."]}}